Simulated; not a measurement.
{"material": "a (001) superlattice of rutile TiO₂ and GeO₂, with 1 and 3 planes of cations in turn, stress-free", "wanted": "its permittivity, soft modes and gap, as a capacitor's dielectric", "series": ["a (001) superlattice of rutile TiO₂ and another oxide, with 1 and 3 planes of cations in turn, stress-free: that oxide changes", "a (hkl) superlattice of rutile TiO₂ and GeO₂, with 1 and 3 planes of cations in turn, stress-free: the layers' plane changes", "a (001) superlattice of rutile TiO₂ and GeO₂, stress-free: the number of planes of each changes"], "method": "Plane-wave PAW DFT in VASP 6.6.1 (a patched build, r10), at 0 K and without spin, in a neutral periodic cell, TiGe₃O₈. It has a cutoff of 600 eV, mostly the GW potentials, a correction for Pulay stress, and 24 k-points, moved a quarter of a step off Γ. The learned potential PET-MAD searched for distortions from 34 shaken starts, and PBEsol relaxed its lowest minimum. Each functional relaxed the atoms and the lattice itself, and went on downhill wherever a vibration at Γ was unstable, alone or with a strain, whose stiffness was taken from the learned potential. So only distortions with this cell's period were tried. Force constants are by central differences: along all 33 directions in PBEsol, and along the soft and polar ones (6 in r²SCAN+rVV10 and 7 in the LDA) in the others, with PBEsol's between the rest. Optical permittivities and Born charges are by perturbation theory, which VASP doesn't have for meta-GGAs. So each permittivity that is labelled r²SCAN+rVV10 has that functional's structure and forces, but PBEsol's optical part and Born charges on that structure. For fields of 1 MV/cm, the atoms are relaxed at fixed strain under the field's forces on their zero-field Born charges, with the symmetry that the field leaves. Gaps are on a finer mesh through Γ. A hybrid's is for the r²SCAN+rVV10 structure, as PBEsol's gap there plus the hybrid's change from it on a coarse mesh. The dielectric-dependent hybrid is PBE0 with its share of exact exchange set to 1 over PBEsol's mean optical permittivity there. In r²SCAN+rVV10 the force on an atom of Ge has a numerical ripple as it crosses the real-space grid. That was measured by sliding the whole crystal rigidly, at one k-point, and taken off the force constants, though some of it remains in the structure and in the values in a field. ", "definitions": "Permittivities are relative and at fixed strain, for one domain with classical ions at 0 K, and have no part from moving walls, hopping defects or carriers. a, b and c are the conventional axes of the ideal rutile structure, as this cell deforms them. Where it shears them, values along a, b and c are along the three perpendicular directions that lie nearest to them. A mean is a third of the trace. A numerical range is for every force constant being 0.1 eV/Å² stiffer or softer, and a permittivity is given as over a value where a direction that carries a dipole is too flat to resolve. The permittivity between two fields is the change in electric displacement over the change in field, each applied to the relaxed cell. An axis's soft mode is the lowest transverse vibration that gives at least a tenth of the ions' permittivity along it, or else the one that gives most. Where several give about a tenth, a slight change in the forces can change which that is. A negative frequency is an imaginary one. A polar distortion is one that allows a polarisation which the ions on their ideal sites wouldn't, and may be only a dopant's off-centring. Shifts are from the nearest ideal sites, less the anions' mean shift. Their polarisation has no part from the electrons, and includes that of the atoms that move around a dopant or vacancy, which isn't ferroelectricity. Space groups hold within 0.012 Å, and coordinations are Hoppe's effective ones. A cell's framework is the bonds of the cations on Ti's sites, up to 1.3 times each one's mean length. The cell counts as its phase while it keeps most of the ideal framework's bonds, gains few others, and keeps roughly its shape, so it may be tilted, distorted, or rebuilt around a dopant.", "known_errors": ["Against measurements, where the first method is judged by marks that were set beforehand. In these checks alone, a cell with any polar distortion counts as having a 1/ε of 0, since none of the measured crystals is ferroelectric.", "1/ε of rutile, anatase, SnO₂ and GeO₂ at room temperature, in r²SCAN+rVV10, PBEsol and the LDA: 7 values are off by a mean 27%, 31% and 21%, or with signs −23%, −31% and −19% (mark 20%). That misses.", "1/ε of rutile, titanates and BaZrO₃ under 50 K, in r²SCAN+rVV10, PBEsol and the LDA: 6 values are off by a mean 32%, 49% and 31%, or with signs −27%, −49% and −2.7% (mark 20%). That misses.", "1/ε between undoped oxides or their axes, in r²SCAN+rVV10, PBEsol and the LDA: 20 changes are off by 23%, 24% and 26% of their mean size (mark 50%); the sign is right in 20, 20 and 20 of 20 (mark 80%). That passes. Scored again afterwards, with each polar cell's own permittivity: 20 changes are off by 24%, 26% and 26% of their mean size; the sign is right in 20, 19 and 20 of 20.", "SrTiO₃'s permittivity between ±1 MV/cm at room temperature, from a fit that is probably extrapolated, and which of two directions in rutile a field lowers more, in r²SCAN+rVV10, PBEsol and the LDA: 1 value is off by 39%, 54% and 17%, or with signs 39%, 54% and 17% (mark 30%); the sign is right in 1, 1 and 1 of 1 (mark 100%). That misses.", "Undoped oxides' soft modes at room temperature, in r²SCAN+rVV10, PBEsol and the LDA: 11 values are off by a mean 17%, 27% and 15%, or with signs −14%, −27% and −9% (mark 15%). That misses.", "Undoped oxides' lattice constants at room temperature, in r²SCAN+rVV10, PBEsol and the LDA: 12 values are off by a mean 0.2%, 0.3% and 1.2%, or with signs −0.2%, −0.3% and −1.2% (mark 0.5%). That passes.", "Undoped oxides' optical permittivity, which for the first method is PBEsol's on its structure, in r²SCAN+rVV10, PBEsol and the LDA: 7 values are off by a mean 15%, 16% and 15%, or with signs 15%, 16% and 15% (mark 10%). That misses.", "Undoped oxides' gaps, mostly optical ones, in HSE06, the dielectric-dependent hybrid, r²SCAN+rVV10, PBEsol and the LDA: 18 values are off by a mean 8%, 6%, 29%, 42% and 40%, or with signs −2.6%, 3.0%, −29%, −42% and −40% (mark 10%); 11 changes are off by 38%, 20%, 38%, 48% and 43% of their mean size (mark 50%); the sign is right in 10, 11, 10, 9 and 10 of 11 (mark 80%). That passes.", "No superlattice has a check against measurements.", "Undoped rutile TiO₂ is much too soft here. Its permittivity in r²SCAN+rVV10 is about 270 along a and 440 along c, against a measured 90 and 167 at room temperature, and 115 and 251 at 4 K (Samara and Peercy). So it probably turns polar too readily with strain or dopants. In PBEsol even the stress-free crystal distorts, by its vibration at (½, ½, ¼), which the real one doesn't.", "A ferroelectric cell's permittivity is that of one frozen domain. So a dopant or strain that makes it more polar can lower it here, and yet raise it at room temperature, by bringing the Curie point nearer. No such permittivity has a check against measurements.", "A finer k-mesh moved a soft mode's force constant by up to 0.1 eV/Å² in rutile, anatase and SrTiO₃, which is about 3% of a permittivity of 100, and 30% of one of 1,000. Equivalent axes can differ by as much. Four cases were repeated whole on finer meshes, which moved their gaps by under 1%.", "In the first 63 repeats in Quantum ESPRESSO, with other potentials, PBEsol's 1/ε differed by a median 3%. Soft crystals differed more: KTaO₃'s permittivity was about 330 here and 2,500 there, and BaO's 109 and 75.", "The learned potential slightly favours polar forms. Of the first 135 cells that were searched again from another seed, two ended lower, by 1 and 4 meV per formula unit. "], "static_permittivity_normal_to_the_layers": {"r²SCAN+rVV10": 18.1, "PBEsol": 19.4, "LDA": 18.4}, "static_permittivity_along_a_b_c": {"r²SCAN+rVV10": [24.1, 24.1, 18.1], "PBEsol": [29.1, 29.1, 19.4], "LDA": [25.4, 25.4, 18.4]}, "mean_static_permittivity": {"r²SCAN+rVV10": 22.1, "PBEsol": 25.8, "LDA": 23.1}, "principal_static_permittivities": {"r²SCAN+rVV10": [18.1, 22.2, 26.0], "PBEsol": [19.4, 24.2, 33.9], "LDA": [18.4, 21.9, 28.8]}, "optical_permittivity_along_a_b_c": {"PBEsol on the r²SCAN+rVV10 structure": [4.95, 4.95, 5.61], "PBEsol": [4.98, 4.98, 5.65], "LDA": [4.89, 4.89, 5.54]}, "normal to the layers": {"static_permittivity's_numerical_range": {"r²SCAN+rVV10": [18.0, 18.1], "PBEsol": [19.3, 19.5], "LDA": [18.3, 18.5]}, "permittivity_between_fields_of_±1_MV_per_cm": {"r²SCAN+rVV10": 18.1, "PBEsol": 19.4, "LDA": 18.4}, "polarisation_gained_in_each_field_uC_per_cm2": {"r²SCAN+rVV10": [1.51, 1.51], "PBEsol": [1.63, 1.63], "LDA": [1.54, 1.54]}, "energy_stored_in_each_field_J_per_cm3": {"r²SCAN+rVV10": [0.76, 0.76], "PBEsol": [0.81, 0.81], "LDA": [0.77, 0.77]}}, "soft_mode_along_a_b_c_per_cm": {"r²SCAN+rVV10": [134, 134, 421], "PBEsol": [114, 114, 402], "LDA": [122, 122, 433]}, "its_share_of_the_ions'_permittivity": {"r²SCAN+rVV10": [0.24, 0.24, 0.13], "PBEsol": [0.31, 0.31, 0.13], "LDA": [0.28, 0.28, 0.84]}, "the_cell's_lowest_and_highest_optical_vibration_per_cm": {"PBEsol": [114, 809]}, "gap_eV": {"r²SCAN+rVV10": 2.11, "PBEsol": 1.56, "LDA": 1.56, "HSE06": 3.52, "dielectric-dependent hybrid": 3.67}, "dielectric-dependent_hybrid's_share_of_exact_exchange": 0.193, "space_group": {"r²SCAN+rVV10": "Cmmm", "PBEsol": "Cmmm", "LDA": "Cmmm"}, "a_b_c_A": {"r²SCAN+rVV10": [4.45, 4.45, 2.9], "PBEsol": [4.469, 4.469, 2.906], "LDA": [4.426, 4.426, 2.887]}, "angles_deg": {"r²SCAN+rVV10": [90.0, 90.0, 89.7], "PBEsol": [90.0, 90.0, 89.7], "LDA": [90.0, 90.0, 89.7]}, "volume_per_formula_unit_A3": {"r²SCAN+rVV10": 28.71, "PBEsol": 29.02, "LDA": 28.29}, "mean_polar_shift_of_Ti_along_a_b_c_A": {"r²SCAN+rVV10": [0.0, 0.0, 0.0], "PBEsol": [0.0, 0.0, 0.0], "LDA": [0.0, 0.0, 0.0]}, "what_explains_them_in_r²SCAN+rVV10": {"by_element": {"Ti": {"mean_bond_A": 1.94, "shortest_bond_A": 1.933, "coordination": 6.0, "largest_shift_A": 0.0, "mean_PBEsol_born_charge_along_a_b_c_e": [5.43, 5.43, 6.4]}, "Ge": {"mean_bond_A": 1.894, "shortest_bond_A": 1.881, "coordination": 6.0, "largest_shift_A": 0.01, "mean_PBEsol_born_charge_along_a_b_c_e": [4.34, 4.34, 4.74]}, "O": {"largest_shift_A": 0.04, "mean_PBEsol_born_charge_along_a_b_c_e": [-2.31, -2.31, -2.58]}}, "framework's_bonds": {"ideal": 24, "lost": 0, "new": 0}, "valence_edge": {"over_the_mean_potential_at_the_oxygen_cores_eV": 123.1, "elements'_shares": {"O": 1.0}}, "conduction_edge": {"over_the_mean_potential_at_the_oxygen_cores_eV": 125.21, "elements'_shares": {"Ti": 0.79, "Ge": 0.16, "O": 0.05}}}, "changes": {"from": "rutile TiO₂, stress-free", "1000 over the mean static permittivity": {"r²SCAN+rVV10": 42.2, "PBEsol": 36.6, "LDA": 39.3, "methods_agree_on_the_sign": "yes"}, "the gap, in eV": {"r²SCAN+rVV10": -0.1, "PBEsol": -0.31, "LDA": -0.28, "HSE06": 0.12, "dielectric-dependent hybrid": 0.67, "methods_agree_on_the_sign": "no"}}, "r²SCAN+rVV10_structure": {"cell_A": [[4.45, 0.011, 0.0], [0.011, 4.45, 0.0], [0.0, 0.0, 5.801]], "fractional_positions": {"Ti": "0.0000 0.0000 0.0000", "Ge": "0.5000 0.5000 0.2519; 0.0000 0.0000 0.5000; 0.5000 0.5000 0.7481", "O": "0.3102 0.3102 0.0000; 0.6898 0.6898 0.0000; 0.1973 0.8027 0.2558; 0.8027 0.1973 0.2558; 0.3045 0.3045 0.5000; 0.6955 0.6955 0.5000; 0.1973 0.8027 0.7442; 0.8027 0.1973 0.7442"}}, "run_times": ["a search with the learned potential PET-MAD, 3 runs (12 to 24 atoms): 38 to 63 s each on 16 vCPUs (AMD EPYC).", "PBEsol relaxation in VASP, 8 runs (12 to 24 atoms): 84 to 577 s each on 16 vCPUs (AMD EPYC, Intel Xeon).", "PBEsol forces on displaced atoms in VASP, 10 runs (12 to 24 atoms): 512 to 931 s each on 16 vCPUs (AMD EPYC, Intel Xeon).", "r²SCAN+rVV10 relaxation in VASP, 5 runs (12 to 24 atoms): 650 to 1,492 s each on 16 vCPUs (AMD EPYC, Intel Xeon).", "PBEsol permittivity and Born charges by perturbation theory in VASP, 4 runs (12 to 24 atoms): 257 to 1,226 s each on 16 vCPUs (AMD EPYC).", "r²SCAN+rVV10 forces on displaced atoms in VASP, 5 runs (12 to 24 atoms): 676 to 1,007 s each on 16 vCPUs (AMD EPYC, Intel Xeon).", "r²SCAN+rVV10 forces on a crystal that slides across the grid in VASP, 3 runs (12 to 24 atoms): 154 to 267 s each on 16 vCPUs (AMD EPYC, Intel Xeon).", "r²SCAN+rVV10 relaxation under constant forces in VASP (12 atoms): 296 s on 16 vCPUs (AMD EPYC).", "r²SCAN+rVV10 levels on a fine mesh in VASP (12 atoms): 233 s on 16 vCPUs (AMD EPYC).", "PBEsol relaxation under constant forces in VASP (12 atoms): 63 s on 16 vCPUs (AMD EPYC).", "PBEsol levels on a fine mesh in VASP, 4 runs (12 to 24 atoms): 115 to 414 s each on 16 vCPUs (AMD EPYC, Intel Xeon).", "LDA relaxation in VASP, 3 runs (12 to 24 atoms): 121 to 877 s each on 16 vCPUs (AMD EPYC).", "LDA forces on displaced atoms in VASP, 4 runs (12 to 24 atoms): 80 to 407 s each on 16 vCPUs (AMD EPYC, Intel Xeon).", "LDA permittivity and Born charges by perturbation theory in VASP (12 atoms): 231 s on 16 vCPUs (AMD EPYC).", "LDA relaxation under constant forces in VASP (12 atoms): 67 s on 16 vCPUs (AMD EPYC).", "LDA levels on a fine mesh in VASP (12 atoms): 167 s on 16 vCPUs (AMD EPYC).", "HSE06 single point in VASP, 3 runs (12 to 24 atoms): 320 to 667 s each on 32 vCPUs (AMD EPYC, Intel Xeon).", "dielectric-dependent hybrid single point in VASP (12 atoms): 342 s on 32 vCPUs (AMD EPYC)."]}